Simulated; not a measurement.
{"fragment": "CH2CHCHC", "formula": "C4H4", "face": "CoSi(100)", "about": "Part of a network of reactions for the thermal atomic layer deposition of CoSi on itself. The slab was cut from the crystal at rev-vdW-DF2's lattice (a = 4.419 Å), and is 7.5 Å thick, with its lowest 50% of atoms held and Co and Si outermost. In rev-vdW-DF2 it had the lowest surface energy, by only 1 to 3%, of 29 endings of 6 low-index faces that aren't polar, each in its smallest cell, at chemical potentials midway between those of the film's equilibria with its two neighbouring solids. In rev-vdW-DF2's tests of this slab with Cl, CO and an adatom, a finer k-mesh than the energies' moved an energy of adsorption by up to 0.008 eV (0.5%), a wider cell (where the site was the same) by 0.005 eV (0.3%), and more held layers by 0.01 eV (0.7%), where the percentages are of those energies' mean size. The clean slab has no moment in rev-vdW-DF2, but r²SCAN+rVV10 has a magnetic state that is 20 meV an atom lower, which isn't used.", "method": "Plane-wave PAW DFT. rev-vdW-DF2 made the structures and vibrations, from starts that learned potentials proposed, and r²SCAN+rVV10, optB88-vdW and RPBE are single points on those structures. optB88-vdW is close kin to rev-vdW-DF2, so their agreement shows little, and RPBE has no dispersion, so it binds large fragments too weakly. A star marks what is adsorbed. Each fragment is alone in its cell on a clean face, where a film that grows is crowded and rough. Energies are electronic, with no zero-point energy unless they say so. The slab is Co48Si48, with its lowest 48 atoms held, in a cell of 1.17 nm² by 22.5 Å, with a dipole correction. Its k-mesh is 2×2 shifted for structures and 3×3 for energies, which are extrapolated from a Gaussian smearing of 0.2 eV. Each energy had a search for lower electronic states. rev-vdW-DF2's also tested for a magnet, and the other methods have spin only where it found one. Free molecules and solids were relaxed in rev-vdW-DF2 too, in cells and meshes of their own, and each method has one cutoff for them and the slab. Atoms count as bonded within 1.22 times the sum of their covalent radii plus 0.1 Å, and hollows of different stacking aren't told apart. Wavenumbers are with the slab held still, so by the reduced mass the stretch of a bond to one of its atoms is too low, by up to about half where that atom is much the lighter.", "search": "The learned potential PET-MAD relaxed 112 starts, which were made by docking it at random sites. It then tried 64 changes to the lowest. Another learned potential relaxed 144 more starts. DFT relaxed 5 of the proposed structures.", "known_errors": ["Against 9 binding energies of H, O and small molecules on Ru, Rh and Ir, derived from measurements, the mean absolute error was 0.33 eV (29% of the mean size) in rev-vdW-DF2, 0.49 (43%) in r²SCAN+rVV10, 0.33 (29%) in optB88-vdW and 0.29 (25%) in RPBE. In rev-vdW-DF2, all of them were too strong. RPBE's error is mostly that of NH₃ and two alkanes, which it binds too weakly or not at all. In rev-vdW-DF2, 7 differences between them of over 0.2 eV (0.61 on average) were 25% off, and 100% had the right sign. So rev-vdW-DF2 missed our pass mark (0.2 eV and 25%, with differences under 50% off and 85% right in sign). Trends between faces are barely tested. No measured case had a halogen, a precursor or a large ligand, or was on Mo or a compound.", "A random 75 early fragments were searched again, about three times as hard and from another seed. In rev-vdW-DF2 that found a state over 0.1 eV lower (3% of a mean formation energy) in 6 of them, by at most 0.8 eV. The larger ones among them had had about 50 to 65 starts on PET-MAD, where later ones have 112."], "formation_energy_eV": {"reaction": "4 CH4(g) → CH2CHCHC* + 6 H2(g)", "rev-vdW-DF2": 4.24, "r²SCAN+rVV10": 4.66, "optB88-vdW": 4.28, "RPBE": 5.73, "range": "1.49 eV, 32% of their mean size (0.42 eV without RPBE)", "signs": "agree"}, "in_rev-vdW-DF2": {"bonded": "C to 2 Co and 2 Si; C to 1 Co (×3)", "bonds_to_the_slab_Å": {"C1–Si(s)": [1.81, 1.99], "C1–Co(s)": [2.1, 2.23], "C2–Co(s)": [2.36], "C4–Co(s)": [2.03], "C6–Co(s)": [2.14]}, "own_bonds_Å": {"C1–C2": 1.44, "C2–H3": 1.1, "C2–C4": 1.44, "C4–H5": 1.09, "C4–C6": 1.41, "C6–H7": 1.09, "C6–H8": 1.09}, "bader_charge_e": -1.55, "bader_charges_e": {"C1": -1.45, "C2": -0.06, "H3": 0.05, "C4": -0.1, "H5": 0.06, "C6": -0.12, "H7": 0.03, "H8": 0.04}, "work_function_eV": {"clean": 4.79, "with_it": 4.43}, "d_band_centre_of_the_bonded_atoms_when_clean_eV": -1.15, "largest_move_of_a_slab_atom_Å": 0.38, "wavenumbers_cm-1": "108 202 220 295 319 361 474 500 722 732 836 869 908 922 1135 1182 1216 1286 1406 1469 2998 3034 3052 3115", "poses_and_their_eV_above_it_on_the_structures_mesh": [["C to 2 Co and 2 Si; C to 1 Co (×2); C to 1 Si", 0.0], ["C to 2 Co and 2 Si; C to 1 Co (×3)", 0.0], ["C to 2 Co and 2 Si; C to 1 Co (×2)", 0.0], ["C to 2 Co and 1 Si; C to 1 Co (×3)", 0.06], ["C to 2 Co and 1 Si; C to 1 Co (×3)", 0.08]], "structure_Å": "C1 0.00 0.00 0.64; C2 -0.71 -0.86 1.54; H3 -1.63 -0.47 2.00; C4 -0.28 -2.17 1.94; H5 0.78 -2.41 1.93; C6 -1.24 -3.15 2.27; H7 -0.91 -4.12 2.64; H8 -2.25 -2.86 2.58; Co(s) -1.66 -0.25 -0.83; Si(s) 0.46 -1.24 -0.85; Si(s) -0.16 1.74 0.15; Co(s) 1.97 0.32 -0.01; Co(s) -1.12 -2.74 0.17"}, "run_times": ["a search for a fragment's poses with the learned potential PET-MAD (104 atoms): 953 s on 16 vCPUs (AMD EPYC).", "relaxations with a learned potential, and not DFT (104 atoms): 22 s on one shared H100.", "rev-vdW-DF2 relaxation of a slab, 6 runs (96 to 104 atoms): 26 to 198 s each on 16 vCPUs (AMD EPYC, Intel Xeon).", "rev-vdW-DF2 single point on a slab, with a search for lower electronic states, 4 runs (96 to 104 atoms): 20 to 951 s each on 16 vCPUs (AMD EPYC, Intel Xeon).", "r²SCAN+rVV10 single point on a slab, with a search for lower electronic states, 2 runs (96 to 104 atoms): 140 to 236 s each on 16 vCPUs (AMD EPYC).", "optB88-vdW single point on a slab, with a search for lower electronic states, 2 runs (96 to 104 atoms): 38 to 95 s each on 16 vCPUs (AMD EPYC).", "RPBE single point on a slab, with a search for lower electronic states, 2 runs (96 to 104 atoms): 33 to 66 s each on 16 vCPUs (AMD EPYC).", "rev-vdW-DF2 force constants of an adsorbate by finite differences in the DFT code, 2 runs (104 atoms): 509 to 587 s each on 16 vCPUs (AMD EPYC)."]}